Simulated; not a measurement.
{"formula": "SrCrCuAs2", "space_group": "I-4m2", "property": "electric field gradients and quadrupole couplings", "method": {"name": "r²SCAN", "program": "dft", "known_error": "In our tests on 74 crystals, none a known magnet or with a U, 83 quadrupole couplings lay typically 10% from the measured ones, but small ones can be far off, and in four salts with nearly degenerate d orbitals Fe's Mössbauer splittings were mostly 1.6 to 3 times too large."}, "notes": ["The gradients are for atoms at rest. Vzz is the tensor's principal value of largest size. A coupling is the size of eQVzz/h, for the isotope's tabulated quadrupole moment Q (Stone, IAEA, INDC(NDS)-0833, 2021).", "The gradients are those of the magnetic state, whose order, uneven filling of the orbitals or slight distortion can give a site a gradient or an asymmetry that the structure's symmetry forbids. Where it makes a site's atoms differ, the largest is given. An NQR line leaves out the hyperfine field of that order, which would split it.", "The remaining notes are on the crystal's structure and ground state.", "r²SCAN puts the magnetic metals Cr, Fe and Co too low in energy beside many of their compounds, so one that has been made can seem unstable, most of all where that element is among its competing phases.", "r²SCAN can give a metal moments that are too large, or that the real one lacks, and can choose the wrong order."], "caution": "Some of these results are doubtful; see the notes after them.", "structure": {"cell": {"a": 4.066, "c": 12.41}, "sites": [["Sr", "2a", 0, 0, 0], ["Cr", "2c", 0, 0.5, 0.25], ["Cu", "2d", 0, 0.5, 0.75], ["As", "4e", 0, 0, 0.3624]], "relaxed_in": "r²SCAN", "starting_structure": "a guess, made by putting other elements into a known structure and scaling its cell"}, "values": {"sites": {"Sr": {"Vzz_1e21_V_per_m2": -0.4, "asymmetry": 0.0, "isotope": "87Sr", "quadrupole_coupling_size_MHz": 2.95, "highest_NQR_line_MHz": 0.492}, "Cr": {"Vzz_1e21_V_per_m2": 1.97, "asymmetry": 0.0, "isotope": "53Cr", "quadrupole_coupling_size_MHz": 7.15, "highest_NQR_line_MHz": 3.57}, "Cu": {"Vzz_1e21_V_per_m2": 2.06, "asymmetry": 0.0, "Vzz_axis": "along c", "isotope": "63Cu", "quadrupole_coupling_size_MHz": 11.0, "highest_NQR_line_MHz": 5.49}, "As": {"Vzz_1e21_V_per_m2": -5.81, "asymmetry": 0.25, "isotope": "75As", "quadrupole_coupling_size_MHz": 43.7, "highest_NQR_line_MHz": 22.1}}}, "ground_state": {"method": "r²SCAN", "program": "dft", "energy_above_hull_meV_per_atom": 55, "magnetic_order": "ferromagnetic"}, "notes_on_the_results": {"notes": ["By Löwdin's projections, Cu's d orbitals hold 9.73 electrons, and dxy + dx²−y² − (dxz + dyz)/2 − dz² is 0.00, with z along the axis of Vzz. These counts move charge from anions to cations, so they compare only between sites with like neighbours, and to about 0.03 electron. A positive imbalance makes Vzz more positive, but uneven p orbitals, which aren't counted, often outweigh it.", "At Sr, Cr and As, a coarser mesh of k-points may change the gradient by up to a quarter, or by 0.04 × 10²¹ V/m² where it is small."]}, "run_times": {"this_property": ["r²SCAN single point with electric field gradients (5 atoms, 4,000 k-points, spin-polarised): 89 s on 16 vCPUs (AMD EPYC).", "r²SCAN single point with electric field gradients (5 atoms, 1,944 k-points, spin-polarised): 73 s on 4 vCPUs (AMD EPYC).", "r²SCAN single point (5 atoms, 864 k-points, spin-polarised): 67 s on 4 vCPUs (AMD EPYC).", "Together these used 33 vCPU-minutes."]}}